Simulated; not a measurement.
{"formula": "Cs2LiSrCl5", "space_group": "Cmc2_1", "property": "electric field gradients and quadrupole couplings", "method": {"name": "r²SCAN+rVV10", "program": "dft", "known_error": "In our tests on 74 crystals, 83 quadrupole couplings of various elements lay typically 10% from the measured ones, and within 25% four times in five, though small ones can be far off."}, "notes": ["The gradients are for atoms at rest. Vzz is the tensor's principal value of largest size. A coupling is the size of eQVzz/h, for the isotope's tabulated quadrupole moment Q (Stone, IAEA, INDC(NDS)-0833, 2021). A site's number counts its element's sites in the structure's order.", "The remaining notes are on the crystal's structure and ground state.", "The gap of a halide in r²SCAN+rVV10 is typically 25 to 35% too narrow, by our tests."], "caution": "Some of these results are doubtful; see the notes after them.", "values": {"sites": {"Cs1": {"Vzz_1e21_V_per_m2": -6.92, "asymmetry": 0.41, "isotope": "133Cs", "quadrupole_coupling_size_MHz": 0.574, "highest_NQR_line_MHz": 0.121}, "Cs2": {"Vzz_1e21_V_per_m2": 3.62, "asymmetry": 0.36, "isotope": "133Cs", "quadrupole_coupling_size_MHz": 0.3, "highest_NQR_line_MHz": 0.064}, "Li": {"Vzz_1e21_V_per_m2": 0.106, "asymmetry": 0.45, "isotope": "7Li", "quadrupole_coupling_size_MHz": 0.103, "highest_NQR_line_MHz": 0.053}, "Sr": {"Vzz_1e21_V_per_m2": 4.15, "asymmetry": 0.64, "isotope": "87Sr", "quadrupole_coupling_size_MHz": 30.6, "highest_NQR_line_MHz": 4.93}, "Cl1": {"Vzz_1e21_V_per_m2": 2.66, "asymmetry": 0.86, "Vzz_axis": "along a", "isotope": "35Cl", "quadrupole_coupling_size_MHz": 5.25, "highest_NQR_line_MHz": 2.93}, "Cl2": {"Vzz_1e21_V_per_m2": -2.7, "asymmetry": 0.62, "Vzz_axis": "at 83° to its shortest bond (to Sr)", "isotope": "35Cl", "quadrupole_coupling_size_MHz": 5.33, "highest_NQR_line_MHz": 2.83}, "Cl3": {"Vzz_1e21_V_per_m2": -1.09, "asymmetry": 0.41, "Vzz_axis": "at 47° to its shortest bond (to Li)", "isotope": "35Cl", "quadrupole_coupling_size_MHz": 2.16, "highest_NQR_line_MHz": 1.11}, "Cl4": {"Vzz_1e21_V_per_m2": 1.43, "asymmetry": 0.71, "Vzz_axis": "at 15° to its shortest bond (to Sr)", "isotope": "35Cl", "quadrupole_coupling_size_MHz": 2.82, "highest_NQR_line_MHz": 1.52}, "Cl5": {"Vzz_1e21_V_per_m2": 1.86, "asymmetry": 0.32, "Vzz_axis": "at 16° to its shortest bond (to Li)", "isotope": "35Cl", "quadrupole_coupling_size_MHz": 3.68, "highest_NQR_line_MHz": 1.87}}}, "structure": {"cell": {"a": 4.403, "b": 18.715, "c": 14.124}, "sites": [["Cs", "4a", 0, 0.1095, 0], ["Cs", "4a", 0, 0.1338, 0.3518], ["Li", "4a", 0, 0.4574, 0.2605], ["Sr", "4a", 0, 0.188, 0.6599], ["Cl", "4a", 0, 0.0341, 0.685], ["Cl", "4a", 0, 0.3005, 0.0276], ["Cl", "4a", 0, 0.3255, 0.2968], ["Cl", "4a", 0, 0.338, 0.6732], ["Cl", "4a", 0, 0.4932, 0.9071]], "relaxed_in": "r²SCAN+rVV10", "starting_structure": "a calculated one from the Alexandria database"}, "ground_state": {"method": "r²SCAN+rVV10", "program": "dft", "energy_above_hull_meV_per_atom": 38, "magnetic_order": "none"}, "notes_on_the_results": {"notes": ["By Löwdin's projections, Cl1's p orbital along the axis of Vzz holds 1.88 electrons, and the two across it 1.87 each on average; Cl2's p orbital along the axis of Vzz holds 1.85 electrons, and the two across it 1.82 each on average; Cl5's p orbital along the axis of Vzz holds 1.88 electrons, and the two across it 1.84 each on average. These counts move charge from anions to cations, so they compare only between sites with like neighbours, and to about 0.03 electron. In our tests an imbalance of under 0.2 electron followed the gradient poorly.", "Where the asymmetry is near 1, Vzz's sign and axis say little."]}, "run_times": {"this_property": ["r²SCAN+rVV10 single point with electric field gradients (18 atoms, 80 k-points): 20 s on 16 vCPUs (Intel Xeon).", "r²SCAN+rVV10 single point (18 atoms, 80 k-points): 26 s on 16 vCPUs (Intel Xeon).", "Together these used 12 vCPU-minutes."]}}